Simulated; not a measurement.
{"material": "MoTeS on phosphorene", "family": "stacked monolayers of unlike semiconductors", "design": {"first": "phosphorene", "second": "MoTeS"}, "what": "The band offsets of one monolayer on another. The barrier for an electron is the second sheet's conduction edge less the first's, and for a hole the first's valence edge less the second's. Where a sheet's two faces are of different elements, the one named last faces the other sheet. A polar sheet's free structure may be given either way up. No sheet's stability was tested. Structures are Cartesian, in Å.", "method": "Each free sheet is relaxed in r²SCAN+rVV10 within its structure type, after a rough relaxation in PBEsol. Its band edges against the vacuum are HSE06's, with r²SCAN's shift by spin–orbit coupling. A slightly strained common cell, relaxed in r²SCAN+rVV10, adds the dipole that joining makes. It stands for a twisted or incommensurate stack, on which the spacing and binding depend. The sheets' mixing of states and screening of each other are left out, as are excitons, and an alloy is one ordered cell. All is in VASP, without spin polarisation.", "check_against_measurements": {"summary": "No barrier for electrons was scored against a measurement in this family. Five between dichalcogenides of Mo, W or Pt were missed by 0.07 eV on average (Baranowski 2017, Li 2021, Catanzaro 2023, Zhao 2024, Zhang 2025). The one that was found for another sheet, from MoS₂ into BN, is converted from two measurements for holes that disagree (Xing 2020, Huberich 2026), and the calculation is 1.3 eV under their mean. The barrier for holes failed its check, mostly through doubtful measurements that it missed by up to 2.8 eV, as from WSe₂ into SnS₂ (Zribi 2019). It was 0.4 to 0.5 eV too small into BN from three dichalcogenides (Ulstrup 2019, Sushko 2020, Magorrian 2022), and 0.4 too large from MoSe₂ into PbI₂ (Xiao 2020). From WS₂ into GaS it is 0.97 eV, against 0.58 for stoichiometric GaS and 0.92 for a sulphur-poor film (Lu 2021). The least change below is a guess from those misses. No binding energy was checked.", "properties": {"barrier for electrons": {"bar": "unchecked", "least_change_taken_as_resolved": "0.6 eV"}}, "failed": {"barrier for holes": "an error in a change of 1.12 eV, against a bar of 0.35 and 1.07 for predicting no change, mostly through three doubtful measurements among nine"}}, "first": {"name": "phosphorene", "formula": "P", "structure_type": "puckered, like black phosphorus", "edges_against_the_facing_vacuum_eV": {"r2SCAN": {"valence": -5.189, "conduction": -4.121}, "HSE06": {"valence": -5.442, "conduction": -3.887}, "HSE06_with_spin_orbit_shift": {"valence": -5.441, "conduction": -3.887}}, "edges_in_this_cell's_zone": ["0.09 Å⁻¹ from Γ", "Γ"], "gap_eV": 1.554, "least_direct_gap_eV": 1.555, "vacuum_rise_from_far_to_facing_side_eV": 0.0, "before_relaxing": {"symbols": ["P", "P", "P", "P"], "cell": [[3.2956, 0.0, 0.0], [0.0, 4.5368, 0.0], [0.0, 0.0, 16.0972]], "positions": [[0.0, 0.362944, 9.0972], [1.6478, 1.905456, 9.0972], [1.6478, 2.631344, 7.0], [0.0, -0.362944, 7.0]]}, "relaxed": {"symbols": ["P", "P", "P", "P"], "cell": [[3.280529, 0.0, 0.0], [0.0, 4.582374, 0.0], [0.0, 0.0, 16.082284]], "positions": [[0.0, 0.414175, 9.082284], [1.640265, 1.877012, 9.082284], [1.640265, 2.705361, 7.0], [0.0, 4.168199, 7.0]]}}, "second": {"name": "MoTeS", "formula": "MoTeS", "structure_type": "trigonal prisms, like MoS₂", "edges_against_the_facing_vacuum_eV": {"r2SCAN": {"valence": -6.036, "conduction": -4.918}, "HSE06": {"valence": -6.316, "conduction": -4.807}, "HSE06_with_spin_orbit_shift": {"valence": -6.302, "conduction": -4.812}}, "edges_in_this_cell's_zone": ["0.06 Å⁻¹ from Γ", "K"], "gap_eV": 1.49, "least_direct_gap_eV": 1.747, "vacuum_rise_from_far_to_facing_side_eV": 1.564, "before_relaxing": {"symbols": ["S", "Mo", "Te"], "cell": [[3.1571, 0.0, 0.0], [-1.57855, 2.734129, 0.0], [0.0, 0.0, 17.622371]], "positions": [[-0.0, 1.822753, 7.0], [0.0, 0.0, 8.576602], [-0.0, 1.822753, 10.622371]]}, "relaxed": {"symbols": ["S", "Mo", "Te"], "cell": [[3.353592, 0.0, 0.0], [-1.676796, 2.904296, 0.0], [0.0, 0.0, 17.358721]], "positions": [[-0.0, 1.936197, 7.0], [-0.0, 0.0, 8.468787], [-0.0, 1.936197, 10.358721]]}}, "alignment": "type II, with electrons in MoTeS and holes in phosphorene, 0.68 eV apart", "barriers_from_first_into_second_eV": {"electron": -0.871, "hole": 0.806}, "stack": {"principal_strains": [[0.0075, -0.0089], [0.0091, -0.0073]], "spacing_A": 3.382, "rigid_binding_meV_per_A2": 19.03, "rise_of_second_sheet_by_the_dipole_eV": 0.054, "before_relaxing": {"symbols": ["P", "P", "P", "P", "P", "P", "P", "P", "P", "P", "P", "P", "P", "P", "P", "P", "P", "P", "P", "P", "P", "P", "P", "P", "P", "P", "P", "P", "P", "P", "P", "P", "P", "P", "P", "P", "P", "P", "P", "P", "P", "P", "P", "P", "P", "P", "P", "P", "P", "P", "P", "P", "S", "Mo", "Te", "S", "Mo", "Te", "S", "Mo", "Te", "S", "Mo", "Te", "S", "Mo", "Te", "S", "Mo", "Te", "S", "Mo", "Te", "S", "Mo", "Te", "S", "Mo", "Te", "S", "Mo", "Te", "S", "Mo", "Te", "S", "Mo", "Te", "S", "Mo", "Te", "S", "Mo", "Te", "S", "Mo", "Te", "S", "Mo", "Te", "S", "Mo", "Te", "S", "Mo", "Te", "S", "Mo", "Te", "S", "Mo", "Te"], "cell": [[13.431208, 0.0, 0.0], [4.79842, 14.528581, 0.0], [0.0, 0.0, 22.852005]], "positions": [[13.956735, 5.28488, 9.082284], [11.762955, 5.332161, 9.082284], [11.189256, 4.726089, 7.0], [11.356767, 2.538202, 7.0], [10.783067, 1.93213, 9.082284], [8.589288, 1.979411, 9.082284], [8.015588, 1.37334, 7.0], [12.98152, 13.714034, 7.0], [14.769111, 10.872796, 9.082284], [12.575331, 10.920077, 9.082284], [12.001632, 10.314005, 7.0], [12.169143, 8.126118, 7.0], [11.595444, 7.520046, 9.082284], [9.401664, 7.567327, 9.082284], [8.827965, 6.961256, 7.0], [8.995476, 4.773369, 7.0], [8.421776, 4.167297, 9.082284], [6.227996, 4.214578, 9.082284], [5.654297, 3.608506, 7.0], [5.821809, 1.420619, 7.0], [5.248109, 0.814547, 9.082284], [3.054329, 0.861828, 9.082284], [2.48063, 0.255756, 7.0], [7.446561, 12.596451, 7.0], [12.40782, 13.107962, 9.082284], [10.21404, 13.155243, 9.082284], [9.640341, 12.549171, 7.0], [9.807852, 10.361285, 7.0], [9.234152, 9.755212, 9.082284], [7.040373, 9.802493, 9.082284], [6.466673, 9.196422, 7.0], [6.634185, 7.008535, 7.0], [6.060485, 6.402463, 9.082284], [3.866705, 6.449744, 9.082284], [3.293006, 5.843672, 7.0], [3.460517, 3.655786, 7.0], [2.886818, 3.049713, 9.082284], [14.124246, 3.096994, 9.082284], [13.550547, 2.490923, 7.0], [0.28685, 0.303036, 7.0], [17.942779, 14.225545, 9.082284], [15.748999, 14.272826, 9.082284], [15.1753, 13.666755, 7.0], [15.342811, 11.478868, 7.0], [6.872861, 11.990379, 9.082284], [4.679081, 12.03766, 9.082284], [4.105382, 11.431588, 7.0], [4.272894, 9.243702, 7.0], [3.699194, 8.637629, 9.082284], [14.936622, 8.68491, 9.082284], [14.362923, 8.078839, 7.0], [14.530435, 5.890952, 7.0], [8.529764, 10.824293, 12.493284], [6.834978, 11.792865, 13.962071], [8.529764, 10.824293, 15.852005], [11.887566, 10.824293, 12.493284], [10.19278, 11.792865, 13.962071], [11.887566, 10.824293, 15.852005], [15.245368, 10.824293, 12.493284], [13.550582, 11.792865, 13.962071], [15.245368, 10.824293, 15.852005], [5.171962, 10.824293, 12.493284], [16.908384, 11.792865, 13.962071], [5.171962, 10.824293, 15.852005], [6.89852, 7.918577, 12.493284], [5.203733, 8.887149, 13.962071], [6.89852, 7.918577, 15.852005], [10.256322, 7.918577, 12.493284], [8.561535, 8.887149, 13.962071], [10.256322, 7.918577, 15.852005], [13.614124, 7.918577, 12.493284], [11.919337, 8.887149, 13.962071], [13.614124, 7.918577, 15.852005], [3.540717, 7.918577, 12.493284], [15.27714, 8.887149, 13.962071], [3.540717, 7.918577, 15.852005], [5.267275, 5.012861, 12.493284], [3.572489, 5.981432, 13.962071], [5.267275, 5.012861, 15.852005], [8.625077, 5.012861, 12.493284], [6.930291, 5.981432, 13.962071], [8.625077, 5.012861, 15.852005], [11.982879, 5.012861, 12.493284], [10.288093, 5.981432, 13.962071], [11.982879, 5.012861, 15.852005], [1.909473, 5.012861, 12.493284], [13.645895, 5.981432, 13.962071], [1.909473, 5.012861, 15.852005], [3.636031, 2.107144, 12.493284], [1.941244, 3.075716, 13.962071], [3.636031, 2.107144, 15.852005], [6.993833, 2.107144, 12.493284], [5.299047, 3.075716, 13.962071], [6.993833, 2.107144, 15.852005], [10.351635, 2.107144, 12.493284], [8.656849, 3.075716, 13.962071], [10.351635, 2.107144, 15.852005], [13.709437, 2.107144, 12.493284], [12.014651, 3.075716, 13.962071], [13.709437, 2.107144, 15.852005], [6.803206, 13.730009, 12.493284], [0.31, 0.17, 13.962071], [6.803206, 13.730009, 15.852005], [10.161008, 13.730009, 12.493284], [3.667802, 0.17, 13.962071], [10.161008, 13.730009, 15.852005], [13.518811, 13.730009, 12.493284], [7.025604, 0.17, 13.962071], [13.518811, 13.730009, 15.852005], [16.876613, 13.730009, 12.493284], [10.383406, 0.17, 13.962071], [16.876613, 13.730009, 15.852005]]}, "relaxed": {"symbols": ["P", "P", "P", "P", "P", "P", "P", "P", "P", "P", "P", "P", "P", "P", "P", "P", "P", "P", "P", "P", "P", "P", "P", "P", "P", "P", "P", "P", "P", "P", "P", "P", "P", "P", "P", "P", "P", "P", "P", "P", "P", "P", "P", "P", "P", "P", "P", "P", "P", "P", "P", "P", "S", "Mo", "Te", "S", "Mo", "Te", "S", "Mo", "Te", "S", "Mo", "Te", "S", "Mo", "Te", "S", "Mo", "Te", "S", "Mo", "Te", "S", "Mo", "Te", "S", "Mo", "Te", "S", "Mo", "Te", "S", "Mo", "Te", "S", "Mo", "Te", "S", "Mo", "Te", "S", "Mo", "Te", "S", "Mo", "Te", "S", "Mo", "Te", "S", "Mo", "Te", "S", "Mo", "Te", "S", "Mo", "Te", "S", "Mo", "Te"], "cell": [[13.431208, 0.0, 0.0], [4.79842, 14.528581, 0.0], [0.0, 0.0, 22.835749]], "positions": [[13.950972, 5.288864, 9.096726], [11.755989, 5.329041, 9.084329], [11.186414, 4.724644, 7.0], [11.358415, 2.540478, 7.001709], [10.790259, 1.936261, 9.087462], [8.594061, 1.977228, 9.09794], [8.014617, 1.370499, 7.012734], [12.984287, 13.71637, 7.009599], [14.769445, 10.877573, 9.083958], [12.577796, 10.917508, 9.085895], [11.999502, 10.312053, 7.003974], [12.16917, 8.127886, 7.01267], [11.594449, 7.517465, 9.099804], [9.396815, 7.563698, 9.095701], [8.826341, 6.957995, 7.008579], [8.996412, 4.774656, 7.005019], [8.423141, 4.162757, 9.089484], [6.229726, 4.210726, 9.09873], [5.652758, 3.605991, 7.013018], [5.822892, 1.420947, 7.014917], [5.246522, 0.811492, 9.102828], [3.052221, 0.862195, 9.102048], [2.478572, 0.252863, 7.013369], [7.446283, 12.59635, 7.012524], [12.403165, 13.105354, 9.094365], [10.208432, 13.147612, 9.090947], [9.637459, 12.547628, 7.005483], [9.809459, 10.362179, 7.01022], [9.238451, 9.752746, 9.099979], [7.041967, 9.803672, 9.102621], [6.466745, 9.196294, 7.012872], [6.635673, 7.011796, 7.013056], [6.060436, 6.401219, 9.101656], [3.866567, 6.45093, 9.102231], [3.291892, 5.844189, 7.013801], [3.462439, 3.658566, 7.012672], [2.887012, 3.054275, 9.098529], [14.124577, 3.103053, 9.092427], [13.548636, 2.49, 7.008195], [0.287405, 0.306534, 7.011728], [17.944305, 14.22869, 9.099268], [15.747293, 14.275411, 9.099018], [15.174112, 13.665623, 7.01104], [15.344449, 11.481434, 7.001693], [6.871244, 11.990065, 9.101998], [4.675462, 12.040307, 9.099745], [4.103612, 11.431035, 7.00966], [4.275097, 9.246032, 7.007553], [3.703794, 8.64402, 9.094785], [14.939888, 8.688378, 9.098271], [14.35922, 8.076958, 7.012481], [14.531032, 5.893665, 7.012255], [8.524652, 10.826808, 12.475129], [6.838223, 11.792972, 13.944966], [8.527681, 10.824605, 15.834657], [11.883107, 10.82563, 12.482707], [10.195324, 11.793813, 13.946083], [11.885615, 10.824953, 15.835481], [15.244856, 10.820534, 12.483863], [13.554234, 11.793529, 13.945185], [15.243133, 10.82476, 15.835247], [5.172932, 10.821484, 12.475532], [16.914545, 11.791113, 13.945893], [5.170206, 10.823832, 15.834449], [6.898187, 7.917758, 12.472856], [5.209528, 8.886239, 13.943837], [6.896619, 7.918674, 15.834285], [10.256003, 7.920644, 12.480228], [8.564335, 8.88822, 13.943822], [10.254422, 7.919366, 15.834518], [13.610956, 7.915697, 12.474296], [11.924738, 8.886827, 13.945644], [13.611978, 7.918227, 15.835438], [3.536832, 7.914824, 12.481611], [15.279351, 8.885423, 13.946704], [3.539121, 7.919371, 15.834939], [5.262478, 5.015182, 12.476818], [3.576036, 5.9804, 13.947554], [5.265907, 5.013086, 15.83517], [8.623143, 5.016531, 12.480836], [6.933515, 5.982667, 13.945008], [8.622995, 5.013222, 15.835016], [11.984841, 5.01251, 12.484395], [10.292679, 5.982492, 13.946244], [11.981427, 5.013281, 15.835664], [1.911134, 5.010559, 12.474672], [13.652118, 5.980553, 13.945623], [1.907096, 5.011937, 15.83473], [3.636862, 2.103821, 12.478602], [1.944567, 3.074492, 13.943464], [3.633592, 2.107597, 15.833556], [6.990009, 2.109448, 12.472293], [5.304183, 3.076306, 13.944243], [6.991913, 2.107472, 15.834861], [10.347411, 2.105532, 12.484013], [8.65822, 3.07635, 13.945385], [10.349321, 2.107701, 15.834978], [13.705884, 2.101242, 12.478013], [12.019869, 3.074362, 13.946388], [13.708021, 2.107637, 15.835749], [6.798708, 13.72916, 12.472769], [0.315606, 0.168573, 13.947031], [6.801807, 13.729866, 15.835614], [10.161676, 13.73302, 12.48357], [3.670023, 0.170003, 13.94533], [10.159176, 13.730891, 15.834527], [13.52039, 13.731363, 12.475523], [7.03201, 0.171961, 13.944303], [13.5167, 13.729894, 15.835264], [16.878218, 13.728774, 12.480474], [10.387516, 0.168852, 13.947202], [16.874911, 13.729604, 15.834974]]}}, "run_times": ["r²SCAN+rVV10 relaxation of a free sheet in VASP, on 10×7 k-points (4 atoms): 327 s on 16 vCPUs (Intel Xeon).", "r²SCAN and HSE06 bands of a free sheet in VASP, on 14×10 k-points (4 atoms): 232 s on 16 vCPUs (AMD EPYC).", "r²SCAN bands of a free sheet with spin–orbit coupling in VASP, on 42×30 k-points (4 atoms): 852 s on 16 vCPUs (AMD EPYC).", "r²SCAN+rVV10 relaxation of a free sheet in VASP, on 10×10 k-points (3 atoms): 472 s on 16 vCPUs (Intel Xeon).", "r²SCAN and HSE06 bands of a free sheet in VASP, on 18×18 k-points (3 atoms): 262 s on 16 vCPUs (Intel Xeon).", "r²SCAN bands of a free sheet with spin–orbit coupling in VASP, on 36×36 k-points (3 atoms): 470 s on 16 vCPUs (Intel Xeon).", "r²SCAN+rVV10 search for the stack's spacing in VASP, on 2×2 k-points (112 atoms): 3,205 s on 60 vCPUs (AMD EPYC).", "r²SCAN+rVV10 relaxation of the stack in VASP, on 2×2 k-points (112 atoms): 3,505 s on 60 vCPUs (AMD EPYC).", "r²SCAN+rVV10 energy and dipole of the stack in VASP, on 2×2 k-points (112 atoms): 1,721 s on 60 vCPUs (AMD EPYC).", "r²SCAN+rVV10 energy and dipole of the stack's lower sheet in VASP, on 2×2 k-points (52 atoms): 523 s on 60 vCPUs (Intel Xeon).", "r²SCAN+rVV10 energy and dipole of the stack's upper sheet in VASP, on 2×2 k-points (60 atoms): 1,537 s on 60 vCPUs (Intel Xeon)."]}